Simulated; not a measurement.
{"formula": "LuVO4", "space_group": "I4_1/amd", "property": "an insulator's quasiparticle gap, as photoemission measures it", "method": {"name": "G₀W₀, starting from the crystal as relaxed in r²SCAN", "program": "dft", "settings": {"start": "HSE06"}, "as_run": ["G₀W₀ from HSE06, by the DFT code, on the structure that r²SCAN relaxed in the DFT code, with the screening's full dependence on frequency and without spin–orbit coupling or phonons. G₀W₀'s gap includes the effect of the self-energy's off-diagonal terms."], "by_quantity": ["band gap, least direct gap: G₀W₀ from HSE06"], "in_general": "One step of many-body perturbation theory corrects a starting functional's band edges for screened exchange and correlation. Excitons, phonons and spin–orbit coupling, which usually lower absorption edges, are left out. Started from r²SCAN it averaged 0.1 eV above 24 simple solids' measured gaps, and started from HSE06 0.3, scattering by 0.2. Those tests extrapolated the basis, where this calculation takes the DFT code's correction for it, and their errors needn't hold where compact d or f levels form a band edge. None of these tests had the self-energy's off-diagonal terms. The DFT code calculates the quasiparticle levels. Our own scripts extrapolate them in k-points, apply the DFT code's correction for the incomplete basis and the effect of its off-diagonal terms, interpolate the corrections onto the crystal's denser bands, and for heavy atoms may estimate spin–orbit coupling from its effect in r²SCAN."}, "caution": "Some of these results are doubtful; see the notes after them.", "values": {"band_gap_by_G₀W₀_from_HSE06_in_eV": 5.26, "least_direct_gap_by_G₀W₀_from_HSE06_in_eV": 5.26, "excess_of_the_least_direct_gap_over_the_band_gap_by_G₀W₀_from_HSE06_in_eV": 0}, "structure": {"origin_choice": 2, "cell": {"a": 7.016, "c": 6.215}, "sites": [["Lu", "4a", 0, 0.75, 0.125], ["V", "4b", 0, 0.25, 0.375], ["O", "16h", 0, 0.0631, 0.1996]], "relaxed_in": "r²SCAN", "starting_structure": "a measured one from the Crystallography Open Database"}, "notes_on_the_results": {"notes": ["G₀W₀ from HSE06, by the DFT code, on the structure that r²SCAN relaxed in the DFT code, with the screening's full dependence on frequency and without spin–orbit coupling or phonons. G₀W₀'s gap includes the effect of the self-energy's off-diagonal terms.", "Band gap by G₀W₀: 5.26 eV, direct, at Γ. Other k-points, in another valley or along a flat band, lie so near an edge in energy that whether the gap is direct is too close to tell. Taken at face value, the valence band is 0.01 eV lower at a point near k = (0, 0, 0.25) than at Γ. Here k is in the reciprocal axes of the conventional cell.", "In HSE06, G₀W₀'s two edge states lie 4.48 eV apart. With bare exact exchange in place of HSE06's exchange and correlation they would lie 15.0 eV apart, so screening and the bands' mixing together take back 9.7 eV. The quasiparticles' weights Z are 0.78 at the top and 0.79 at the bottom.", "Convergence: 45 k-points, with the screening and the empty bands cut off at 100 eV, give an unconverged 5.45 eV between the two states that form the edges once the basis is corrected, but before the bands mix. Extrapolating the mesh, from 27 and 45 points, changes that by −0.01 eV. The DFT code's own correction for the incomplete basis, taken from two further runs on that finer mesh, one without it and one with it and with the program's own choice of bands and screening cutoff, changes it by −0.20 eV. The self-energy's off-diagonal terms, which let the bands mix, are from one more run on that mesh, and change the gap by +0.01 eV. The numerical error is about ±0.25 eV, mostly from the basis. That error's share from the basis isn't measured for this crystal, but is taken as 40% of the correction, and at least 0.25 eV. That of the mixing isn't estimated, and is left out.", "Where HSE06 mixes Lu's filled 4f levels into the valence top, the off-diagonal terms can undo part of that and raise the top, though no second code has checked by how much. The weights Z, the gaps between the same states and any remark on the bands' order are for the states before they mix. The compact d and f levels of Lu and V converge very slowly with the basis in GW, so where they form a band edge, the gap rests on the DFT code's correction for that basis, and may be off by a few tenths of an eV. But its accuracy isn't established for Lu and V, where the error may be larger. Lu's filled 4f level can mix into an oxide's valence top. Spin–orbit coupling changes r²SCAN's gap by under 0.02 eV.", "The self-energy's off-diagonal terms, which G₀W₀ usually leaves out, are included here. They change its band gap by +0.01 eV, and that figure may be off by an amount that isn't measured for this crystal."], "on_the_method": {"caveats": ["Where HSE06 mixes Lu's filled 4f levels into the valence top, the off-diagonal terms can undo part of that and raise the top, though no second code has checked by how much. The weights Z, the gaps between the same states and any remark on the bands' order are for the states before they mix. The compact d and f levels of Lu and V converge very slowly with the basis in GW, so where they form a band edge, the gap rests on the DFT code's correction for that basis, and may be off by a few tenths of an eV. But its accuracy isn't established for Lu and V, where the error may be larger.", "The self-energy's off-diagonal terms, which G₀W₀ usually leaves out, are included here. They change its band gap by +0.01 eV, and that figure may be off by an amount that isn't measured for this crystal.", "The numerical error is about ±0.25 eV, mostly from the basis. That error's share from the basis isn't measured for this crystal, but is taken as 40% of the correction, and at least 0.25 eV. That of the mixing isn't estimated, and is left out."], "uncertainty_of_the_calculation": {"band gap": "0.25 eV"}}}, "run_times": {"this_calculation": ["G₀W₀@HSE06 quasiparticle energies with their ground state (12 atoms, 3×3×3 k-mesh, 409 bands, 100 eV screening cutoff): 2.9 min on 4 vCPUs (Intel Xeon).", "G₀W₀@HSE06 quasiparticle energies with their ground state (12 atoms, 45 k-points, 409 bands, 100 eV screening cutoff): 17 s on 16 vCPUs (AMD EPYC).", "G₀W₀@HSE06 quasiparticle energies without the basis correction, with their ground state (12 atoms, 45 k-points, 409 bands, 100 eV screening cutoff): 54 s on 4 vCPUs (Intel Xeon).", "G₀W₀@HSE06 quasiparticle energies with the basis correction, with their ground state (12 atoms, 45 k-points, 315 bands, 100 eV screening cutoff): 52 s on 4 vCPUs (Intel Xeon).", "G₀W₀@HSE06 quasiparticle energies with the basis correction and off-diagonal terms, with their ground state (12 atoms, 45 k-points, 315 bands, 100 eV screening cutoff): 81 s on 4 vCPUs (Intel Xeon).", "r²SCAN single point with band energies (12 atoms, 4×4×4 k-mesh, bands at 11 k-points): 6 s on 4 vCPUs (AMD EPYC).", "r²SCAN+SOC single point with band energies (12 atoms, 4×4×4 k-mesh, with a search for the band edges over many further k-points): 3 s on one H100 GPU.", "Together these used 29 vCPU-minutes and 3 s of an H100."]}}